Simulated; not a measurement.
{"formula": "TaMo3", "space_group": "Immm", "property": "electron–phonon coupling and superconductivity", "method": {"name": "Harmonic phonons and their coupling to the electrons by linear response in PBEsol, with spin–orbit coupling, and then the isotropic Eliashberg equations, with an assumed μ* of 0.13, the conventional value (arXiv:cond-mat/9604124), which we take at the phonons' root mean square energy", "program": "dft", "known_error": "In our tests on 11 heavy superconductors it gave 0.4 to 3.4 times the measured transition temperatures, and typically 0.8 times."}, "notes": ["The mesh of phonons stands for a supercell 13 Å wide. The electrons' smearing of 0.4 eV, with which the phonons were calculated, can hide a weak charge-density wave. For the sums over the Fermi surface, the phonons and their coupling were interpolated onto a much denser mesh.", "With an eighth of the points on the mesh for the Fermi surface, λ comes out within 1%. The full mesh's density of states is within 3% of the converged one. The phonons' own mesh wasn't refined. At q = (0, 0.5, 0.5) and q = (0.5, 0, 0.5) in the reciprocal axes of the cell that is given, where a distortion would double the primitive cell, the phonons are merely interpolated, so an instability there could be missed.", "A transition temperature of zero means that none was found down to 0.1 K.", "It's in PBEsol since we don't run r²SCAN's linear response with spin–orbit coupling."], "caution": "Some of these results are doubtful; see the notes after them.", "values": {"electron_phonon_coupling_lambda": 0.25, "lambda_by_the_element_that_moves": {"Ta": 0.06, "Mo": 0.19}, "three_lowest_branches_share_of_lambda_percent": 25, "most_strongly_coupled_share_of_the_zone_that_gives_half_of_lambda_percent": 41, "superconducting_temperature_K": 0.0, "superconducting_temperature_at_other_mu_star_K": {"0.10": 0, "0.16": 0}, "superconducting_temperature_anisotropic_K": 0.0, "sommerfeld_coefficient_with_phonon_enhancement_mJ_per_K2_per_mol_of_formula_units": 5.3, "states_of_both_spins_at_fermi_level_per_eV_per_atom": 0.45, "plasma_energy_eV": 7.2, "root_mean_square_fermi_speed_1e6_m_per_s": 0.83, "coupling_weighted_logarithmic_mean_phonon_energy_meV": 22, "coupling_weighted_root_mean_square_phonon_energy_meV": 24, "lambda_times_mean_square_phonon_energy_meV2": 140, "phonon_energy_below_which_half_of_lambda_lies_meV": 24, "highest_phonon_energy_meV": 33}, "structure": {"cell": {"a": 3.184, "b": 4.501, "c": 9.013}, "sites": [["Ta", "2a", 0, 0, 0], ["Mo", "2c", 0.5, 0.5, 0], ["Mo", "4j", 0.5, 0, 0.2538]], "relaxed_in": "r²SCAN", "starting_structure": "a calculated one, made by putting other elements into a structure from the Materials Project or the Crystallography Open Database and relaxing it with the learned potential PET-OMat"}, "ground_state": {"method": "r²SCAN", "program": "dft", "energy_above_hull_meV_per_atom": 10, "magnetic_order": "none"}, "notes_on_the_results": {"notes": ["The values aren't for the structure given, but for the one to which it relaxes again in PBEsol without spin–orbit coupling, where its volume is 2.0% smaller.", "The remaining notes are on the crystal's structure and ground state.", "Another structure of this formula, one from Alexandria in space group Imma, lies 8 meV per atom below the crystal."]}, "run_times": {"this_property": ["PBEsol single point (4 atoms, 128 k-points): 3 s on 4 vCPUs (AMD EPYC 9R45).", "PBEsol relaxation, 2 runs (4 atoms, 7 steps): 16 s (512 k-points) and 22 s (3,456 k-points) on 4 vCPUs.", "PBEsol+SOC DFPT electron–phonon coupling with its ground state, Boltzmann resistivity and Eliashberg equations (4 atoms, 864 k-points, 32-point q-mesh, 16,384-point fine k- and q-mesh): 1.7 h on 60 vCPUs (Intel Xeon).", "Together these used 102 vCPU-hours."]}}